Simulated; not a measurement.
{"formula": "SrPdAu2", "space_group": "R-3m", "property": "optical response and colour of a metal", "method": {"name": "r²SCAN", "program": "dft", "known_error": "In our tests on 21 metals, its reflectance near 633 nm missed the measured one by 4 percentage points in the median, but by 19 to 28 in copper, TiN and AuAl₂, and in an earlier test by 38 in VN."}, "notes": ["The spectrum is that of independent particles, without local fields or spin–orbit coupling. The free electrons' damping isn't calculated, but taken as 0.1 eV. The transitions between bands are smeared by 0.1 eV, and their lifetimes, which would smooth peaks and dips, are left out.", "A reflectance is a flat surface's at normal incidence, and the colour is that of its mirror reflection in daylight. They and ε are means over polarisations. The film is free-standing and has that mean ε, and the sunlight is AM1.5G. The sphere is far smaller than the wavelength, and a value for a range is a mean over photon energy.", "r²SCAN puts the filled d bands of Au too high, so any transitions from them begin too low, in a true metal by some tenths of an eV.", "The lowest plasmon is taken as the first energy at which ε₁ rises through zero with an ε₂ under 2, or under 5 if that zero is sharp. The strongest peak of energy loss can lie far higher. Over 8 eV ε₁ often grazes zero, so the plasmon can be many eV wide, and another zero could have counted. Its energy hasn't been tested against measurement."], "structure": {"cell": {"a": 5.636, "c": 27.504}, "sites": [["Sr", "3a", 0, 0, 0], ["Sr", "6c", 0, 0, 0.1412], ["Pd", "3b", 0, 0, 0.5], ["Pd", "6c", 0, 0, 0.3327], ["Au", "18h", 0.1659, 0.8341, 0.2506]], "relaxed_in": "r²SCAN", "starting_structure": "a calculated one from the Alexandria database"}, "values": {"unscreened_plasma_energy_of_free_electrons_eV": 4.16, "least_unscreened_plasma_energy_over_polarisations_eV": 3.66, "polarisation_of_plasmon_and_onset": "across c", "lowest_plasmon_eV": 9.18, "interband_onset_eV": null, "reflectance_percent": {"450 nm": 52, "550 nm": 52, "633 nm": 56, "650 nm": 57}, "permittivity_at_633_nm": {"ε1": -5.4, "ε2": 13}, "interband_ε2": {"0.5 eV": 80, "0.75 eV": 56, "1 eV": 29, "1.25 eV": 21, "1.5 eV": 17, "2 eV": 13, "3 eV": 9.1, "5 eV": 4.2}, "plasmonic_quality_−ε1/ε2_at_633_nm": 0.4, "colour_CIELAB": {"L*": 78, "a*": 1, "b*": 1, "C*": 2}, "sunlight_absorbed_by_an_opaque_piece_percent": 38, "daylight_through_a_10_nm_film_percent": 33, "width_of_hyperbolic_range_eV": 0.0, "absorption_of_a_small_sphere_in_water_um2_per_um3": {"400 to 700 nm": 23, "700 to 1350 nm": 6.2}, "mean_interband_ε2_from_800_to_2500_nm": 37}, "ground_state": {"method": "r²SCAN", "program": "dft", "energy_above_hull_meV_per_atom": 33, "magnetic_order": "none"}, "notes_on_the_results": {"notes": ["The free electrons' plasma energy is 4.16 eV (4.4 across c and 3.7 along c). The plasmon is given for light polarised across c, where the crystal conducts best. That polarisation's ε₁ first rises through zero at 6.03 eV, but with an ε₂ of 3.5 that is too damped to count as a plasmon. With such a loss a zero counts only if its width is under a fifth of its energy, and this one's width is 4.51 eV. The lowest zero that is sharp, or has little loss, is the plasmon at 9.18 eV.", "For light polarised across c, the ε₂ of the transitions between bands is already over 1 at 0.3 eV, the lowest energy that is looked at, so no onset is given. A clear window, in which it stays under 1 just above the plasmon, is looked for only where the plasmon lies under 5 eV.", "At 633 nm, by axis, ε is −3.9 + 11i across c and −8.4 + 18i along c. Depending on the polarisation, it reflects 53% across c and 63% along c, a contrast of 10 points.", "The absorption of a small sphere of it in water has no strong, clear peak between 0.5 and 5 eV, but rises to 71 μm² per μm³ by 5 eV. The sphere's plasmon needs ε₁ near −3.5 and a small ε₂.", "From 4.67 eV to 6.03 eV, ε₁ is negative for one polarisation and positive for another, and that is the widest of several such stretches. But to count as hyperbolic it has to be larger in size than ε₂ in both, and no such range is 0.05 eV wide. Within that stretch it comes nearest at 5.72 eV, where ε is −0.40 + 4.0i across c and 0.69 + 3.1i along c."]}, "run_times": {"this_property": ["r²SCAN single point with independent-particle optics (12 atoms, 256 k-points, 202 bands, k·p interpolation between the k-points): 2.5 min on 4 vCPUs (AMD EPYC)."]}}